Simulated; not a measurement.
{"formula": "Sc6Ga2Al", "space_group": "P-62m", "property": "plasma frequency and Fermi velocity", "method": {"name": "r²SCAN", "program": "The DFT code and BoltzTraP2 26.3.1", "known_error": "In our tests on 28 metals, its plasma frequencies missed the measured ones by 13% in the median and were mostly too high, most of all in the magnets Fe and FeSn, at 1.7 and 2.6 times the measured."}, "notes": ["BoltzTraP2 interpolated the bands from 120 irreducible k-points. The sums over the Fermi surface are at 300 K, without spin–orbit coupling. The plasma frequency is Drude's, unscreened. All electrons are taken to have one mean free path λ, which isn't calculated. Correlations that make electrons heavier are left out.", "These are the figures of the magnetic order that is given, and can change much with that order.", "The remaining notes are on the crystal's structure and ground state.", "r²SCAN can give a metal moments that are too large, or that the real one lacks, and can choose the wrong order."], "values": {"plasma_frequency_eV": 2.89, "rms_fermi_velocity_1e5_m_per_s": 3.77, "resistivity_times_mean_free_path_1e-16_ohm_m2": 23.7, "lowest_plasma_frequency_eV": 1.39, "highest_plasma_frequency_eV": 4.61, "resistivity_times_mean_free_path_along_best_axis_1e-16_ohm_m2": 10.0, "resistivity_times_mean_free_path_along_worst_axis_1e-16_ohm_m2": 73.9, "spin_polarisation_of_current_percent": 52}, "structure": {"cell": {"a": 7.923, "c": 3.521}, "sites": [["Sc", "3f", 0.2828, 0, 0], ["Sc", "3g", 0.6127, 0, 0.5], ["Ga", "2c", "1/3", "2/3", 0], ["Al", "1b", 0, 0, 0.5]], "relaxed_in": "r²SCAN", "starting_structure": "a calculated one from the Alexandria database"}, "ground_state": {"method": "r²SCAN", "program": "dft", "energy_above_hull_meV_per_atom": 46, "magnetic_order": "ferromagnetic"}, "notes_on_the_results": {"notes": ["The plasma frequency is 1.39 eV in the ab plane and 4.61 along c, with a root mean square of 2.89.", "The resistivity times λ is 73.9 × 10⁻¹⁶ Ω m² in the ab plane and 10.0 along c, with a harmonic mean of 23.7.", "The mean plasma frequency is 2.52 eV for the majority spin and 1.42 eV for the minority spin, which add in squares. In these sums the two spins have 0.31 and 0.17 states per eV and atom, with root-mean-square velocities of 4.12 and 3.06 × 10⁵ m/s. With one relaxation time, the current's spin polarisation is 52%, in favour of the majority spin.", "The remaining notes are on the crystal's structure and ground state.", "Another structure of this formula, one from Alexandria in space group Immm, lies 23 meV per atom below the crystal."]}, "run_times": {"this_property": ["r²SCAN single point with band energies, 3 runs (9 atoms, 672 k-points, spin-polarised): from 46 s (bands at 120 k-points) to 59 s (bands at 320 k-points) on 16 vCPUs (Intel Xeon), summing to 2.6 min.", "BoltzTraP2, band interpolation and Boltzmann transport, 2 runs (9 atoms, 16 bands): 4 s (49 irreducible k-points) and 5 s (120 irreducible k-points) on 4 vCPUs (AMD EPYC).", "Together these used 42 vCPU-minutes."]}}